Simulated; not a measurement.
{"formula": "AgBrCl", "space_group": "Cm", "property": "band gap", "method": {"name": "HSE06, without phonons or spin–orbit coupling", "program": "dft", "known_error": "We have no test on such magnets, and in our tests on 44 magnetic insulators of 3d metals HSE06 missed the measured gap by 0.7 eV on average."}, "notes": ["Whether the gap is direct is judged in the zone of the magnetic cell, which is twice as large as the crystal's primitive cell and folds its bands.", "The remaining notes are on the crystal's structure and ground state.", "Without a U, r²SCAN+rVV10 can turn an insulating oxide or halide with moments into a metal.", "r²SCAN+rVV10 can give a metal moments that are too large, or that the real one lacks, and can choose the wrong order."], "structure": {"cell": {"a": 7.233, "b": 3.67, "c": 6.795, "beta": 121.96}, "sites": [["Ag", "2a", 0, 0, 0], ["Br", "2a", 0.512, 0, 0.2752], ["Cl", "2a", 0.502, 0, 0.7546]], "relaxed_in": "r²SCAN+rVV10", "starting_structure": "a calculated one from the Open Quantum Materials Database"}, "values": {"band_gap_eV": 0.89, "gap_type": "indirect", "least_direct_gap_eV": 1.44, "sizes_of_the_largest_moments_within_atomic_spheres_μB": {"Ag": 0.34, "Br": 0.28, "Cl": 0.2}}, "ground_state": {"method": "r²SCAN+rVV10", "program": "dft", "energy_above_hull_meV_per_atom": 31, "band_gap_eV": 0.0, "magnetic_order": "antiferromagnetic"}, "notes_on_the_results": {"notes": ["The structure was relaxed as a metal's, since r²SCAN+rVV10 leaves it no gap."]}, "run_times": {"this_property": ["HSE06 single point with band energies, 3 runs (6 atoms, 96 k-points, spin-polarised): from 27 s (bands at 17 k-points) to 86 s (bands at 16 k-points) on 16 vCPUs, summing to 2.8 min.", "PBEsol+U single point (6 atoms, 24 k-points, spin-polarised): 7 s on 4 vCPUs (Intel Xeon).", "HSE06 single point (6 atoms, 96 k-points, spin-polarised): 34 s on 16 vCPUs (Intel Xeon).", "Together these used 54 vCPU-minutes."]}}